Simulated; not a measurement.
{"formula": "Ba2B10O17", "space_group": "P-1", "property": "the gap in a hybrid made for molecules, with unscreened exchange at long range", "method": {"name": "a long-range corrected hybrid, starting from the crystal as relaxed in r²SCAN", "program": "dft", "settings": {"hybrid": "CAM-B3LYP"}, "run_in": "CAM-B3LYP", "as_run": ["The DFT code calculated the crystal as relaxed in r²SCAN, with no atom moved, in CAM-B3LYP, which has 19% exact exchange at short range and 65% at long range, with parameters fitted to molecules."], "in_general": "CAM-B3LYP (Yanai et al., 2004) and LC-ωPBE (Vydrov and Scuseria, 2006) lack a crystal's screening. Spin–orbit coupling and zero-point motion are left out. Allowing for those, in our tests CAM-B3LYP's gaps were 1 to 3 eV too wide in semiconductors and main-group oxides, and LC-ωPBE's 4 to 5, reaching 5 and 7 with partly filled d shells. CAM-B3LYP was within about 1 eV in alkali halides and alkaline-earth fluorides. The DFT code gives the levels and the moments. Our own scripts find the band edges, taking levels between the k-mesh's points from a like hybrid of shorter range."}, "notes": ["The DFT code calculated the crystal as relaxed in r²SCAN, with no atom moved, in CAM-B3LYP, which has 19% exact exchange at short range and 65% at long range, with parameters fitted to molecules."], "values": {"band_gap_by_CAM-B3LYP_in_eV": 10.81}, "structure": {"cell": {"a": 6.732, "b": 9.926, "c": 10.116, "alpha": 76.09, "beta": 82.74, "gamma": 72.88}, "sites": [["Ba", "2i", 0.2279, 0.4775, 0.2097], ["Ba", "2i", 0.2477, 0.0219, 0.278], ["B", "2i", 0.0142, 0.7686, 0.4742], ["B", "2i", 0.1356, 0.2497, 0.9798], ["B", "2i", 0.2164, 0.7069, 0.8839], ["B", "2i", 0.2365, 0.5045, 0.5308], ["B", "2i", 0.247, 0.1071, 0.6979], ["B", "2i", 0.2698, 0.9905, 0.9532], ["B", "2i", 0.2727, 0.7991, 0.6299], ["B", "2i", 0.3008, 0.3894, 0.7828], ["B", "2i", 0.3577, 0.2436, 0.4765], ["B", "2i", 0.5038, 0.729, 0.0108], ["O", "2i", 0.0509, 0.1337, 0.6602], ["O", "2i", 0.0706, 0.6654, 0.9774], ["O", "2i", 0.1343, 0.0976, 0.0087], ["O", "2i", 0.121, 0.6242, 0.4482], ["O", "2i", 0.1603, 0.3117, 0.8327], ["O", "2i", 0.1564, 0.7767, 0.7538], ["O", "2i", 0.1668, 0.2311, 0.4301], ["O", "2i", 0.1674, 0.8293, 0.5153], ["O", "2i", 0.2491, 0.498, 0.6675], ["O", "2i", 0.2949, 0.2629, 0.0552], ["O", "2i", 0.3216, 0.0087, 0.8155], ["O", "2i", 0.3642, 0.8659, 0.0396], ["O", "2i", 0.3462, 0.3953, 0.4693], ["O", "2i", 0.3976, 0.1577, 0.6145], ["O", "2i", 0.4157, 0.6702, 0.9194], ["O", "2i", 0.4742, 0.8022, 0.6258], ["O", "2i", 0.469, 0.374, 0.8519]], "relaxed_in": "r²SCAN", "starting_structure": "a measured one from the Crystallography Open Database"}, "notes_on_the_results": {"notes": ["Band gap (CAM-B3LYP): 10.81 eV, indirect, from the zone-boundary point k = (0.5, 0, 0) to Γ. The least direct gap is 10.89 eV, at Γ. r²SCAN's own gap is 6.47 eV, and its least direct gap is 6.55 eV. Here k is in the reciprocal axes of the conventional cell."]}, "run_times": {"this_calculation": ["CAM-B3LYP single point (58 atoms, 12 k-points): 4.4 min on 32 vCPUs (Intel Xeon).", "The DFT code, double-range-separated hybrid single point with band energies (58 atoms, 12 k-points, bands at 7 k-points): 4.8 min on 32 vCPUs (Intel Xeon).", "Together these used 4.9 vCPU-hours."]}}